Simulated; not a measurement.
{"series": "dissociative adsorption, as the reaction changes (crystal: AlAs; face: (001)-c(4×4)β; cover of the other sites: none; at the two atoms of one dimer (bare As and bare As))", "what_changes": "the reaction", "about": "These values are gathered from the members' own records, and the series may have further members that aren't given here. A pair of members is compared in the methods that have both. The methods disagree on it if two put it in opposite orders, each by more than any stated margin, and it's otherwise too close to tell if one is within that margin. Signs are counted likewise. A percentage is null where the mean size is within the margin. Agreement between methods doesn't show that they're right.", "quantities": [{"quantity": "the barrier from the lowest earlier minimum on the surface to the saddle, in eV"}, {"quantity": "the largest rise on the whole way from the reactants to the products, any desorption included, in eV"}, {"quantity": "the saddle's energy from the gas, in eV"}, {"quantity": "the adsorption energy, in eV", "methods_and_checks": ["Plane-wave PAW DFT on slabs in the DFT code, with no zero-point terms. A learned potential proposed the structures, r²SCAN+rVV10 converged them, and any other method is a single point on those. This sort of step missed our check against measurements. Against 3 measured activation energies of hydrides' and HCl's sticking on Si(001) and Ge(001), with zero-point terms added and the lowest of our mechanisms for each, r²SCAN+rVV10 was off by 0.33 eV on average (98% of their mean size), and too low in each. On the same structures the error was 0.26 eV (77%) in HSE06-D3(BJ), 0.21 eV (62%) in rev-vdW-DF2, 0.19 eV (57%) in RPBE. An apparent activation energy of sticking is only a rough measure of the saddle's energy from the gas. RPBE has no dispersion term, so can put a state that dispersion binds, as it does a large adsorbed molecule, far too high. The methods' agreement is therefore also counted without it."], "members": [{"member": "AsH₂C(CH₃)₃(g) → AsHC(CH₃)₃* + H*", "note": "Its own record lists a doubt. ", "r²SCAN+rVV10": -0.5, "HSE06-D3(BJ)": -0.71, "rev-vdW-DF2": -0.46, "RPBE": 0.26}, {"member": "Ga(CH₃)₃(g) → Ga(CH₃)₂* + CH₃*", "note": "Its own record lists a doubt.", "r²SCAN+rVV10": -0.62, "HSE06-D3(BJ)": -0.77, "rev-vdW-DF2": -0.54, "RPBE": 0.18}, {"member": "Ga(C₂H₅)₃(g) → Ga(C₂H₅)₂* + C₂H₅*", "note": "Its own record lists a doubt. In its lowest product a fragment is also bonded to a further atom of the surface, and other members may have missed such a form. ", "r²SCAN+rVV10": -0.82, "HSE06-D3(BJ)": -1.02, "rev-vdW-DF2": -0.74, "RPBE": 0.38}, {"member": "H₂(g) → H* + H*", "note": "Its own record lists a doubt. ", "r²SCAN+rVV10": -0.03, "HSE06-D3(BJ)": -0.06, "rev-vdW-DF2": -0.03, "RPBE": 0.03}], "agreement": {"margin": 0.03, "all methods but RPBE": {"on_each_member's_sign": {"agree": 3, "disagree": 0, "too_close_to_tell": 1}, "on_each_pair's_order": {"agree": 6, "disagree": 0}}, "all methods": {"on_each_member's_sign": {"agree": 0, "disagree": 3, "too_close_to_tell": 1}, "on_each_pair's_order": {"agree": 1, "disagree": 5}}, "HSE06-D3(BJ) against r²SCAN+rVV10": {"on_each_member's_sign": {"agree": 3, "disagree": 0, "too_close_to_tell": 1}, "on_each_pair's_order": {"agree": 6, "disagree": 0}, "mean_difference": -0.148, "mean_absolute_difference_as_percent_of_the_mean_size": 29.9, "mean_absolute_difference_in_changes_between_members_as_percent_of_their_mean_size": 23.7}, "rev-vdW-DF2 against r²SCAN+rVV10": {"on_each_member's_sign": {"agree": 3, "disagree": 0, "too_close_to_tell": 1}, "on_each_pair's_order": {"agree": 6, "disagree": 0}, "mean_difference": 0.05, "mean_absolute_difference_as_percent_of_the_mean_size": 10.2, "mean_absolute_difference_in_changes_between_members_as_percent_of_their_mean_size": 11.2}, "RPBE against r²SCAN+rVV10": {"on_each_member's_sign": {"agree": 0, "disagree": 3, "too_close_to_tell": 1}, "on_each_pair's_order": {"agree": 1, "disagree": 5}, "mean_difference": 0.705, "mean_absolute_difference_as_percent_of_the_mean_size": 143.1, "mean_absolute_difference_in_changes_between_members_as_percent_of_their_mean_size": 139.0}}}, {"quantity": "the reaction energy, in eV", "methods_and_checks": ["Plane-wave PAW DFT on slabs in the DFT code, with no zero-point terms. A learned potential proposed the structures, r²SCAN+rVV10 converged them, and any other method is a single point on those. This sort of step missed our check against measurements. Against 3 measured activation energies of hydrides' and HCl's sticking on Si(001) and Ge(001), with zero-point terms added and the lowest of our mechanisms for each, r²SCAN+rVV10 was off by 0.33 eV on average (98% of their mean size), and too low in each. On the same structures the error was 0.26 eV (77%) in HSE06-D3(BJ), 0.21 eV (62%) in rev-vdW-DF2, 0.19 eV (57%) in RPBE. An apparent activation energy of sticking is only a rough measure of the saddle's energy from the gas. RPBE has no dispersion term, so can put a state that dispersion binds, as it does a large adsorbed molecule, far too high. The methods' agreement is therefore also counted without it."], "members": [{"member": "AsH₂C(CH₃)₃(g) → AsHC(CH₃)₃* + H*", "note": "Its own record lists a doubt. ", "r²SCAN+rVV10": -0.73, "HSE06-D3(BJ)": -0.99, "rev-vdW-DF2": -0.6, "RPBE": 0.17}, {"member": "Ga(CH₃)₃(g) → Ga(CH₃)₂* + CH₃*", "note": "Its own record lists a doubt.", "r²SCAN+rVV10": -1.18, "HSE06-D3(BJ)": -1.41, "rev-vdW-DF2": -0.92, "RPBE": 0.06}, {"member": "Ga(C₂H₅)₃(g) → Ga(C₂H₅)₂* + C₂H₅*", "note": "Its own record lists a doubt. In its lowest product a fragment is also bonded to a further atom of the surface, and other members may have missed such a form. ", "r²SCAN+rVV10": -1.67, "HSE06-D3(BJ)": -1.97, "rev-vdW-DF2": -1.42, "RPBE": 0.07}, {"member": "H₂(g) → H* + H*", "note": "Its own record lists a doubt. ", "r²SCAN+rVV10": -0.15, "HSE06-D3(BJ)": -0.22, "rev-vdW-DF2": 0.01, "RPBE": 0.16}], "agreement": {"margin": 0.03, "all methods but RPBE": {"on_each_member's_sign": {"agree": 3, "disagree": 0, "too_close_to_tell": 1}, "on_each_pair's_order": {"agree": 6, "disagree": 0}}, "all methods": {"on_each_member's_sign": {"agree": 0, "disagree": 4}, "on_each_pair's_order": {"agree": 4, "disagree": 0, "too_close_to_tell": 2}}, "HSE06-D3(BJ) against r²SCAN+rVV10": {"on_each_member's_sign": {"agree": 4, "disagree": 0}, "on_each_pair's_order": {"agree": 6, "disagree": 0}, "mean_difference": -0.215, "mean_absolute_difference_as_percent_of_the_mean_size": 23.1, "mean_absolute_difference_in_changes_between_members_as_percent_of_their_mean_size": 14.4}, "rev-vdW-DF2 against r²SCAN+rVV10": {"on_each_member's_sign": {"agree": 3, "disagree": 0, "too_close_to_tell": 1}, "on_each_pair's_order": {"agree": 6, "disagree": 0}, "mean_difference": 0.2, "mean_absolute_difference_as_percent_of_the_mean_size": 21.4, "mean_absolute_difference_in_changes_between_members_as_percent_of_their_mean_size": 9.6}, "RPBE against r²SCAN+rVV10": {"on_each_member's_sign": {"agree": 0, "disagree": 4}, "on_each_pair's_order": {"agree": 4, "disagree": 0, "too_close_to_tell": 2}, "mean_difference": 1.05, "mean_absolute_difference_as_percent_of_the_mean_size": 112.3, "mean_absolute_difference_in_changes_between_members_as_percent_of_their_mean_size": 92.4}}}]}